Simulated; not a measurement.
{"formula": "Sc2GaVO6", "space_group": "R3", "property": "lattice thermal conductivity", "of": {"temperature_K": 600}, "method": {"name": "the phonons' Boltzmann equation with three-phonon, four-phonon and isotope scattering but none by spins, and wave-like tunnelling between branches, on forces from r²SCAN+U", "program": "The DFT code, phono3py 4.13 and FourPhonon 1.3, with our own scripts for the force constants", "known_error": "Our test against measurement left out runs that failed such a check."}, "notes": ["The crystal is taken as perfectly ordered, and any mixing of its elements on one kind of site, as in a solid solution, would usually lower the conductivity, and greatly if their masses differ widely.", "An element's sites are numbered in the order in which the structure lists them.", "Wavevectors q are in the reciprocal axes of the conventional cell.", "The remaining notes are on the crystal's structure and ground state.", "In our tests on oxides, the gap in r²SCAN with a U missed measured ones by 0.5 eV on average, and was about as often too wide as too narrow.", "r²SCAN+U can choose the wrong magnetic order, or give one to a crystal that really has none."], "caution": "Some of these results are doubtful; see the notes after them.", "values": {"conductivity_W_per_m_K": null}, "structure": {"cell": {"a": 5.184, "c": 13.832}, "sites": [["Sc", "3a", 0, 0, 0], ["Sc", "3a", 0, 0, 0.4965], ["Ga", "3a", 0, 0, 0.2111], ["V", "3a", 0, 0, 0.7082], ["O", "9b", 0.0447, 0.3528, 0.2752], ["O", "9b", 0.0463, 0.6887, 0.7763]], "relaxed_in": "r²SCAN+U (U = 1 eV on V)", "starting_structure": "a calculated one from the Alexandria database"}, "ground_state": {"method": "r²SCAN+U", "program": "dft", "energy_above_hull_meV_per_atom": 52, "magnetic_order": "antiferromagnetic"}, "notes_on_the_results": {"notes": ["The conductivity isn't settled, since the fitted force constants miss the cubic forces by 25.8%, where the limit is 25%. That is a failure of the fit, which in a magnet or a metal can come of the electrons changing their state as the atoms move.", "The solution itself came to 3.38 W/(m K), as a mean over directions. That and the figures below may be far off, and count as no values. The force constants were fitted to the forces in 70 randomly displaced supercells, with Born charges found by perturbation theory with PBEsol+U, on the crystal as relaxed in that, with a U of 2.4 eV on V.", "By direction, the solution came to 3.44 W/(m K) in the plane of a and b, and 3.26 along c.", "The forces are those of the antiferromagnetic state that was calculated, at 0 K. Its spins or orbitals then have less symmetry than the crystal, so the fit averages the force constants over their domains, and misses the harmonic forces by 2.0%. Heat that the spins carry is left out, and so is their scattering of phonons. That scattering would lower the lattice's part, above all where the spins are disordered. In our test at 300 K, MnF₂, MnO and MnTe, and NiO and Fe₂O₃ with a U, came out at 0.7 to 1.4 times their measured conductivities, but Cr₂O₃ at 3.4 times.", "The heat capacity is 3.59 MJ/(m³ K). In displacements as large as classical thermal motion's, the cubic forces are 22% of the harmonic ones. The strongest bonds set that figure, which says little of a loosely held atom. Over all the modes, most of which carry little heat, the phonons' widths are on average 5.8% of their frequencies. Four-phonon collisions make 9% of the scattering of those that carry the heat.", "Half of the heat is carried by phonons below 88 cm⁻¹, and nine tenths below 266, in a spectrum that reaches 697. Half is carried by free paths of over 8.9 nm, in modes that hold 0.78% of the heat capacity. Half is carried by phonons that are faster than 3.9 km/s, and half by those that live longer than 2.2 ps. These medians follow whichever modes still carry the heat, so more scattering can raise them.", "By frequency, in steps of 50 cm⁻¹ from zero, the shares of the heat are 18, 39, 20, 6, 5, 3, 2 and 2%, with 4% above 400. By branch, counted from the lowest at each wavevector, the first 6 carry 20, 35, 25, 2, 2 and 3%, and the other 24 together 14%.", "These are the 8 modes with the largest shares of the heat on this mesh of 1,089 wavevectors, each with its number of equivalent wavevectors, its frequency, speed and lifetime, and their joint share: branch 3 at q = (1/11, 0, 0), ×6, 57 cm⁻¹, 8.3 km/s, 6.2 ps, 6.1%; branch 3 at q = (0, 0, 1/3), ×2, 62 cm⁻¹, 7.5 km/s, 10 ps, 3.9%; branch 2 at q = (1/11, 0, 0), ×6, 28 cm⁻¹, 4.2 km/s, 14 ps, 3.6%; branch 2 at q = (1/11, 0, 1/3), ×6, 46 cm⁻¹, 4.2 km/s, 13 ps, 3.4%; branch 1 at q = (1/11, 0, 0), ×6, 26 cm⁻¹, 4.0 km/s, 13 ps, 3.0%; branch 2 at q = (0, 1/11, 1/3), ×6, 46 cm⁻¹, 4.2 km/s, 9.3 ps, 2.4%; branch 3 at q = (1/11, 0, 1/3), ×6, 81 cm⁻¹, 7.4 km/s, 2.6 ps, 2.1%; branch 3 at q = (0, 1/11, 1/3), ×6, 78 cm⁻¹, 7.2 km/s, 2.5 ps, 1.9%. The modes nearest Γ also stand for the longer waves that the mesh misses, so their shares, and those of the lowest frequencies, depend on the mesh.", "It would be 7% higher without four-phonon scattering, the same with one isotope of each element, and the same by relaxation times, which treat every collision as resisting the flow. Tunnelling between modes gives 29% of it, or 0.99 W/(m K), which is left out of the shares of the heat above. Our own correction for the longest sound waves, which phono3py's mesh samples poorly, gives 9% of the conductivity. In grains of 100 nm, whose walls scatter every phonon, it is 3.00 W/(m K), or 89% as much. That includes 0.99 W/(m K) of tunnelling, which was calculated again with the walls' scattering added to the modes' widths. Of the heat in those grains, tunnelling aside, half is carried below 99 cm⁻¹ and nine tenths below 295, and the lowest three branches carry 76%. With tunnelling, the conductivity within such a grain is 3.08 W/(m K) along a, 3.08 along b and 2.83 along c. Tunnelling isn't calculated again for the mean values without four-phonon scattering and with one isotope of each element, but is held at 0.99 W/(m K).", "By the fitted force constants, the lowest optical mode at Γ is 193 cm⁻¹, moving the atoms mostly along c, with 44% of its kinetic energy on Ga, 37% on Sc (25% on Sc2 and 12% on Sc1) and 15% on V; and the lowest mode of the waves that double the cell, at q = (0, 0, 3/2), is 128 cm⁻¹, moving the atoms mostly perpendicular to c, with 45% of its kinetic energy on Ga, 31% on Sc (19% on Sc1 and 12% on Sc2) and 22% on O (17% on O1). A mode can be low because its atoms are heavy, so these shares needn't show which atom is held most loosely.", "At 600 K its phonons are strongly damped. Heat then also shifts their frequencies, which is left out, and can change the value by a third or more.", "A separate calculation of its harmonic spectrum, by frozen waves, found no imaginary mode at its own wavevectors."]}, "run_times": {"this_property": ["Drawing of randomly displaced supercells: 2 s on 4 vCPUs (Intel Xeon).", "r²SCAN+U single point, 74 runs (spin-polarised): from 53 s (60 atoms, 12 k-points) to 11 min (100 atoms, 8 k-points) on 16 vCPUs (Intel Xeon), summing to 3.6 h.", "PBEsol+U single point, 4 runs (20 atoms, spin-polarised): from 21 s (24 k-points, light settings) to 42 s (48 k-points) on 4 vCPUs (Intel Xeon), summing to 1.9 min.", "PBEsol+U single point (20 atoms, 192 k-points, spin-polarised): 48 s on 16 vCPUs (Intel Xeon).", "PBEsol+U search for the lowest filling of the orbitals, 2 runs (20 atoms, 12 k-points, spin-polarised, light settings): 17 to 65 s each on 4 vCPUs (Intel Xeon).", "PBEsol+U relaxation (20 atoms, 48 k-points, spin-polarised, 6 steps): 30 s on 16 vCPUs (Intel Xeon).", "PBEsol+U single point with band energies, 2 runs (20 atoms, 192 k-points, spin-polarised): 44 s (bands at 31 k-points) and 99 s (bands at 133 k-points) on 16 vCPUs (Intel Xeon).", "PBEsol+U DFPT permittivity and Born charges with their ground state (20 atoms, 72 k-points, further k-points of its own for the field's response, spin-polarised): 3.4 min on 16 vCPUs (Intel Xeon).", "phono3py and FourPhonon, phonon Boltzmann transport with three-phonon scattering and randomly sampled four-phonon processes, after a fit of force constants to given forces (10 atoms, 1,089 three-phonon q-points): 4.7 min on 16 vCPUs (AMD EPYC).", "Together these used 61 vCPU-hours."]}}